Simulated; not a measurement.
{"formula": "Ti3VSe6", "space_group": "R-3", "property": "electric field gradients and quadrupole couplings", "method": {"name": "r²SCAN", "program": "dft", "known_error": "In our tests on 74 crystals, none a known magnet or with a U, 83 quadrupole couplings lay typically 10% from the measured ones, but small ones can be far off, and in four salts with nearly degenerate d orbitals Fe's Mössbauer splittings were mostly 1.6 to 3 times too large."}, "notes": ["The gradients are for atoms at rest. Vzz is the tensor's principal value of largest size. A coupling is the size of eQVzz/h, for the isotope's tabulated quadrupole moment Q (Stone, IAEA, INDC(NDS)-0833, 2021). A site's number counts its element's sites in the structure's order.", "The gradients are those of the magnetic state, whose order, uneven filling of the orbitals or slight distortion can give a site a gradient or an asymmetry that the structure's symmetry forbids. Where it makes a site's atoms differ, the largest is given. An NQR line leaves out the hyperfine field of that order, which would split it.", "The remaining notes are on the crystal's structure and ground state.", "Without a U, r²SCAN can turn an insulating sulfide or selenide with moments into a metal, as r²SCAN did GaV₄S₈ in our tests, though most such metals had no gap in HSE06 either.", "r²SCAN can give a metal moments that are too large, or that the real one lacks, and can choose the wrong order."], "caution": "Some of these results are doubtful; see the notes after them.", "structure": {"cell": {"a": 6.246, "c": 18.297}, "sites": [["Ti", "3a", 0, 0, 0], ["Ti", "6c", 0, 0, 0.3331], ["V", "3b", 0, 0, 0.5], ["Se", "18f", -0.0006, 0.3345, 0.4168]], "relaxed_in": "r²SCAN", "starting_structure": "a calculated one from the Open Quantum Materials Database"}, "values": {"sites": {"Ti1": {"Vzz_1e21_V_per_m2": -1.87, "asymmetry": 0.0, "isotope": "49Ti", "quadrupole_coupling_size_MHz": 11.2, "highest_NQR_line_MHz": 2.39}, "Ti2": {"Vzz_1e21_V_per_m2": -3.47, "asymmetry": 0.0, "isotope": "49Ti", "quadrupole_coupling_size_MHz": 20.7, "highest_NQR_line_MHz": 4.44}, "V": {"Vzz_1e21_V_per_m2": -0.33, "asymmetry": 0.0, "Vzz_axis": "along c", "isotope": "51V", "quadrupole_coupling_size_MHz": 0.41, "highest_NQR_line_MHz": 0.088}, "Se": {"Vzz_1e21_V_per_m2": 3.21, "asymmetry": 0.51}}}, "ground_state": {"method": "r²SCAN", "program": "dft", "energy_above_hull_meV_per_atom": 1, "magnetic_order": "ferrimagnetic"}, "notes_on_the_results": {"notes": ["By Löwdin's projections, V's d orbitals hold 3.81 electrons, and dxy + dx²−y² − (dxz + dyz)/2 − dz² is +0.01, with z along the axis of Vzz. These counts move charge from anions to cations, so they compare only between sites with like neighbours, and to about 0.03 electron. A positive imbalance makes Vzz more positive, but uneven p orbitals, which aren't counted, often outweigh it.", "At Ti1, Ti2 and Se, a coarser mesh of k-points may change the gradient by up to a quarter, or by 0.04 × 10²¹ V/m² where it is small."]}, "run_times": {"this_property": ["r²SCAN single point with electric field gradients, 2 runs (10 atoms, spin-polarised): 57 s (10×10×10 k-mesh) and 1.8 min (13×13×13 k-mesh) on 16 vCPUs (AMD EPYC).", "r²SCAN single point (10 atoms, 8×8×8 k-mesh, spin-polarised): 43 s on 16 vCPUs (AMD EPYC).", "Together these used 55 vCPU-minutes."]}}